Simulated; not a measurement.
{"material": "Cr on BAs(001)", "family": "semiconductors under one contact", "design": {"semiconductor": "BAs", "face": "(001)", "contact": "Cr"}, "name": "Cr on BAs(001)", "semiconductor": "BAs", "semiconductor_face": "(001)", "contact": "Cr", "contact_structure": "bcc", "contact_space_group": "Im-3m", "spin": "none, so any magnetic order is left out", "terminating_element": null, "segregated_element": null, "method": "Periodic cells of alternating semiconductor and contact, each with two interfaces and its own orientation of the contact, which takes the strain. The learned potential PET-MAD chose each cell's endings and arrangement. Our DFT code then relaxed all but the semiconductor's middle in r²SCAN (PAW, 480 eV). A barrier joins r²SCAN's Fermi level to the bulk's HSE06 band edges through the electrostatic potential in that middle, with spin–orbit coupling in the valence edge. It and the interface energy are means of the cell's two interfaces. The interface energy is against the bulk semiconductor and the strained contact, whose strain energy is the learned potential's, at the chemical potentials given, which are in the middle of any range that is left free, and against the pure element for any added atoms. That with no reservoir has each cell at the potentials that favour it least, of those that the two crystals allow. A relaxation has settled once its forces are under 0.12 eV/Å and the next step promises under 0.03 eV, or once they are under 0.35 eV/Å and two steps have gained under 0.03 eV.", "check_against_measurements": {"summary": "The calculated electron barriers were compared with 84 published values, for cleanly laid metals and a few silicides on 16 semiconductors, and their difference between two semiconductors under one contact was 0.42 eV off (root mean square), or 0.38 eV without two partly finished cases. Diamond, SiC, GaN and ZnO were then set aside, as their barriers had been 0.6 to 1.2 eV off in separate checks of changing the contact, and on the other eleven it was 0.30 eV off, against 0.58 eV for predicting none, with barriers that were 0.16 eV too low on average, and nearly 0.4 eV on ZnS, ZnTe and CdTe. The difference between two contacts on one III–V crystal was worse than predicting none, and so was that between two nitrides or other such compounds on Si or Ge. On Ge, counting a later comparison, six of the seven contacts that were calculated under 0.35 eV measure 0.49 to 0.60. The ordered alloys, InAs, GaSb, AlSb, AlP, BP, BAs, BeTe, CdSe, the polar faces of CdS, compound contacts on any of these but Si and Ge, hole barriers, interface energies and the effect of changing the face are unchecked.", "properties": {"electron barrier": {"bar": "missed, with an error in a change of 0.42 eV, against a bar of 0.40 and 1.50 for predicting no change, once two partly finished cases are counted", "least_change_taken_as_resolved": "0.45 eV"}}, "failed": {"a barrier's change between two contacts on one III–V crystal": "an error in a change of 0.22 eV, against a bar of 0.40 and 0.17 for predicting no change", "a barrier's change between two nitrides or other such compounds on Si or Ge": "an error in a change of 0.36 eV, against a bar of 0.40 and 0.26 for predicting no change"}}, "notes": ["arsenic's chemical potential is against its layers as r²SCAN relaxed them, which lie much further apart than in grey arsenic", "every interface is clean and at 0 K; the search lets the outer 3 to 4 Å of each crystal mix, which for a reactive metal can take up most or all of the contact, as that may be only 11 Å thick", "the search is short and can miss the lowest arrangement, and the barriers have no image lowering or band bending", "the k-mesh is shifted to leave out the zone's centre, so states at a band's very edge aren't sampled; a negative barrier means that the Fermi level lies in the band, and its size is rough", "VASP supplied the band edges' small steps from the k-mesh to the true extrema, and the spin–orbit shift"], "caution": "Some of these results are doubtful; see the notes after them.", "electron_barrier_eV": 0.92, "hole_barrier_eV": 0.84, "hse06_band_gap_eV": 1.76, "interface_energy_J_per_m2": 1.91, "interface_energy_with_no_reservoir_J_per_m2": 1.98, "values_are": "means over the cells", "cells_without_a_result": 0, "barrier_standard_error_eV": 0.1, "barrier_standard_error_is": "from the 0.14 eV by which such a contact's cells usually scatter", "chemical_potentials_against_the_elements_eV": {"B": -0.1, "As": -0.1, "Cr": 0.0}, "cells": [{"contact_face": "(110)", "contact_strains_percent": [3.6, -2.3], "area_angstrom2": 68.7, "formula": "As54B48Cr86", "electron_barrier_eV": 0.94, "hole_barrier_eV": 0.82, "interface_energy_J_per_m2": 1.86, "k_mesh": [4, 4, 1], "largest_force_eV_per_angstrom": 0.069, "relaxation_settled": true, "thickest_mixed_layer_angstrom": 0.0, "contact_atoms": 86, "contact_atoms_over_3.6_angstrom_from_the_semiconductors": 60, "structure_from_the_learned_potential": {"lattice_angstrom": [[3.384, 6.769, 0.0], [-6.769, 6.769, 0.0], [-0.842, 4.213, 35.236]], "species": ["Cr", "Cr", "Cr", "Cr", "Cr", "Cr", "Cr", "Cr", "Cr", "Cr", "Cr", "Cr", "Cr", "Cr", "Cr", "Cr", "Cr", "Cr", "Cr", "Cr", "Cr", "Cr", "Cr", "Cr", "Cr", "As", "As", "As", "As", "As", "As", "B", "B", "B", "B", "B", "B", "As", "As", "As", "As", "As", "As", "B", "B", "B", "B", "B", "B", "As", "As", "As", "As", "As", "As", "B", "B", "B", "B", "B", "B", "As", "As", "As", "As", "As", "As", "B", "B", "B", "B", "B", "B", "As", "As", "As", "As", "As", "As", "B", "B", "B", "B", "B", "B", "As", "As", "As", "As", "As", "As", "B", "B", "B", "B", "B", "B", "As", "As", "As", "As", "As", "As", "B", "B", "B", "B", "B", "B", "As", "As", "As", "As", "As", "As", "B", "B", "B", "B", "B", "B", "As", "As", "As", "As", "As", "Cr", "As", "Cr", "Cr", "Cr", "Cr", "Cr", "Cr", "Cr", "Cr", "Cr", "Cr", "Cr", "Cr", "Cr", "Cr", "Cr", "Cr", "Cr", "Cr", "Cr", "Cr", "Cr", "Cr", "Cr", "Cr", "Cr", "Cr", "Cr", "Cr", "Cr", "Cr", "Cr", "Cr", "Cr", "Cr", "Cr", "Cr", "Cr", "Cr", "Cr", "Cr", "Cr", "Cr", "Cr", "Cr", "Cr", "Cr", "Cr", "Cr", "Cr", "Cr", "Cr", "Cr", "Cr", "Cr", "Cr", "Cr", "Cr", "Cr", "Cr", "Cr"], "cartesian_positions_angstrom": [[2.795, 5.662, -13.048], [-3.421, 5.103, -13.038], [-0.038, 1.727, -13.013], [0.515, 4.567, -12.995], [-2.873, 7.954, -12.996], [-0.607, 9.025, -12.992], [-2.247, 10.763, -12.994], [-4.601, 9.608, -12.971], [1.12, 7.374, -12.962], [-1.216, 6.218, -12.958], [-5.112, 6.792, -12.958], [-1.736, 3.411, -12.937], [-4.236, 11.046, -11.137], [-5.329, 5.391, -11.087], [0.822, 5.977, -11.071], [-1.527, 4.824, -11.048], [-0.91, 7.626, -11.046], [1.407, 8.738, -11.033], [-2.59, 9.385, -11.037], [-4.873, 8.234, -11.024], [3.088, 7.011, -10.946], [-0.306, 10.406, -10.931], [-3.177, 6.566, -10.922], [0.194, 3.17, -10.911], [-4.944, 10.069, -9.142], [-3.387, 12.01, -9.037], [-0.049, 5.036, -9.026], [-0.07, 1.627, -9.012], [-0.035, 8.656, -9.006], [-3.278, 8.221, -8.997], [-3.391, 5.046, -8.993], [1.673, 5.096, -7.805], [-1.704, 11.863, -7.788], [-5.066, 8.42, -7.779], [1.653, 8.496, -7.775], [-1.691, 5.054, -7.767], [-1.66, 8.456, -7.738], [1.658, 6.782, -6.599], [-1.715, 10.168, -6.59], [-5.075, 6.761, -6.581], [-1.662, 6.753, -6.573], [-1.696, 3.387, -6.572], [-5.056, 10.148, -6.536], [-6.782, 6.772, -5.402], [-0.015, 3.384, -5.38], [0.001, 6.758, -5.371], [-3.395, 3.39, -5.392], [-3.372, 6.775, -5.393], [-3.365, 10.158, -5.364], [-0.004, 1.689, -4.191], [0.004, 5.075, -4.18], [-0.001, 8.464, -4.19], [-3.387, 5.08, -4.192], [-3.38, 8.459, -4.184], [-3.383, 11.855, -4.186], [-5.077, 5.077, -2.992], [-5.077, 8.461, -2.992], [1.692, 5.077, -2.992], [-1.692, 1.692, -2.992], [-1.692, 5.077, -2.992], [-1.692, 8.461, -2.992], [-5.077, 6.769, -1.795], [-5.077, 10.154, -1.795], [1.692, 6.769, -1.795], [-1.692, 3.384, -1.795], [-1.692, 6.769, -1.795], [-1.692, 10.154, -1.795], [-3.384, 3.384, -0.598], [-3.384, 6.769, -0.598], [-3.384, 10.154, -0.598], [-6.769, 6.769, -0.598], [0.0, 3.384, -0.598], [0.0, 6.769, -0.598], [-3.384, 5.077, 0.598], [-3.384, 8.461, 0.598], [-3.384, 11.846, 0.598], [0.0, 1.692, 0.598], [0.0, 5.077, 0.598], [0.0, 8.461, 0.598], [-1.692, 1.692, 1.795], [-1.692, 5.077, 1.795], [-1.692, 8.461, 1.795], [-5.077, 5.077, 1.795], [-5.077, 8.461, 1.795], [1.692, 5.077, 1.795], [-1.692, 3.384, 2.992], [-1.692, 6.769, 2.992], [-1.692, 10.154, 2.992], [-5.077, 6.769, 2.992], [-5.077, 10.154, 2.992], [1.692, 6.769, 2.992], [-6.769, 6.766, 4.184], [-0.001, 3.385, 4.187], [-0.004, 6.771, 4.189], [-3.384, 3.38, 4.188], [-3.383, 6.767, 4.187], [-3.386, 10.152, 4.184], [-0.005, 1.689, 5.374], [-0.002, 5.083, 5.386], [-0.003, 8.458, 5.395], [-3.378, 5.072, 5.379], [-3.38, 8.463, 5.378], [-3.388, 11.843, 5.381], [-5.077, 8.473, 6.561], [-1.687, 11.825, 6.568], [-1.685, 1.689, 6.582], [1.691, 5.081, 6.583], [-1.696, 5.062, 6.585], [-1.704, 8.475, 6.594], [-5.073, 6.762, 7.722], [1.681, 3.379, 7.75], [-1.681, 6.765, 7.771], [-1.686, 3.365, 7.778], [1.68, 6.78, 7.794], [-1.7, 10.174, 7.802], [-3.435, 10.178, 8.936], [0.024, 3.384, 8.947], [0.007, 10.113, 8.978], [-0.025, 6.766, 8.984], [-3.324, 6.786, 8.985], [3.364, 6.774, 9.01], [-0.01, 5.064, 10.136], [-3.321, 8.537, 10.164], [0.017, 8.463, 10.251], [-0.045, 1.726, 10.253], [-3.525, 11.837, 10.261], [-4.986, 6.694, 10.255], [-3.238, 4.937, 10.292], [-1.725, 11.867, 12.087], [1.668, 8.465, 12.133], [-1.264, 4.622, 12.15], [1.183, 5.592, 12.157], [-4.634, 7.985, 12.158], [-2.195, 8.978, 12.208], [-0.046, 10.146, 12.261], [3.287, 6.796, 12.269], [-2.884, 6.268, 12.307], [-0.568, 7.312, 12.319], [0.492, 2.893, 12.341], [-3.951, 10.679, 12.358], [-3.17, 4.812, 14.177], [0.23, 1.442, 14.182], [-3.678, 12.136, 14.182], [-2.606, 7.639, 14.185], [0.773, 4.256, 14.19], [-0.287, 8.745, 14.198], [-0.86, 5.927, 14.19], [-4.854, 6.507, 14.213], [-1.475, 3.118, 14.224], [-4.241, 9.329, 14.222], [-1.986, 10.45, 14.233], [1.378, 7.067, 14.24], [-1.179, 4.528, 16.212], [0.521, 2.834, 16.224], [-4.558, 7.913, 16.216], [-2.861, 6.219, 16.22], [1.657, 8.472, 16.216], [3.347, 6.781, 16.233], [-1.729, 11.859, 16.216], [-0.037, 10.167, 16.235], [1.099, 5.652, 16.214], [-3.991, 10.729, 16.218], [-2.28, 9.04, 16.214], [-0.609, 7.346, 16.222], [-1.451, 3.115, 18.229], [0.245, 1.421, 18.225], [-4.834, 6.5, 18.23], [-3.141, 4.807, 18.229], [1.367, 7.061, 18.23], [-3.699, 12.141, 18.226], [-2.018, 10.448, 18.23], [-0.318, 8.754, 18.226], [0.805, 4.244, 18.224], [-4.263, 9.32, 18.22], [-2.579, 7.626, 18.227], [-0.884, 5.936, 18.221], [1.658, 8.476, 20.23], [3.338, 6.779, 20.24], [-1.724, 11.86, 20.242], [-0.054, 10.164, 20.236], [1.09, 5.652, 20.218], [-3.992, 10.731, 20.234], [-2.29, 9.037, 20.227], [-0.614, 7.342, 20.236], [0.535, 2.832, 20.216], [-4.538, 7.908, 20.232], [-2.858, 6.215, 20.23], [-1.159, 4.523, 20.237]]}, "structure_relaxed_in_r2scan": {"lattice_angstrom": [[3.384, 6.769, 0.0], [-6.769, 6.769, 0.0], [-0.832, 4.195, 35.221]], "species": ["Cr", "Cr", "Cr", "Cr", "Cr", "Cr", "Cr", "Cr", "Cr", "Cr", "Cr", "Cr", "Cr", "Cr", "Cr", "Cr", "Cr", "Cr", "Cr", "Cr", "Cr", "Cr", "Cr", "Cr", "Cr", "As", "As", "As", "As", "As", "As", "B", "B", "B", "B", "B", "B", "As", "As", "As", "As", "As", "As", "B", "B", "B", "B", "B", "B", "As", "As", "As", "As", "As", "As", "B", "B", "B", "B", "B", "B", "As", "As", "As", "As", "As", "As", "B", "B", "B", "B", "B", "B", "As", "As", "As", "As", "As", "As", "B", "B", "B", "B", "B", "B", "As", "As", "As", "As", "As", "As", "B", "B", "B", "B", "B", "B", "As", "As", "As", "As", "As", "As", "B", "B", "B", "B", "B", "B", "As", "As", "As", "As", "As", "As", "B", "B", "B", "B", "B", "B", "As", "As", "As", "As", "As", "Cr", "As", "Cr", "Cr", "Cr", "Cr", "Cr", "Cr", "Cr", "Cr", "Cr", "Cr", "Cr", "Cr", "Cr", "Cr", "Cr", "Cr", "Cr", "Cr", "Cr", "Cr", "Cr", "Cr", "Cr", "Cr", "Cr", "Cr", "Cr", "Cr", "Cr", "Cr", "Cr", "Cr", "Cr", "Cr", "Cr", "Cr", "Cr", "Cr", "Cr", "Cr", "Cr", "Cr", "Cr", "Cr", "Cr", "Cr", "Cr", "Cr", "Cr", "Cr", "Cr", "Cr", "Cr", "Cr", "Cr", "Cr", "Cr", "Cr", "Cr", "Cr"], "cartesian_positions_angstrom": [[2.788, 5.691, -13.06], [-3.421, 5.114, -13.038], [-0.033, 1.745, -13.022], [0.524, 4.587, -13.017], [-2.874, 7.968, -13.011], [-0.617, 9.043, -13.002], [-2.262, 10.769, -13.004], [-4.599, 9.63, -13.004], [1.124, 7.386, -12.986], [-1.216, 6.242, -12.984], [-5.118, 6.796, -12.982], [-1.735, 3.423, -12.954], [-4.24, 11.068, -11.142], [-5.344, 5.391, -11.11], [0.794, 6.007, -11.082], [-1.482, 4.828, -11.082], [-0.906, 7.644, -11.067], [1.411, 8.759, -11.049], [-2.625, 9.388, -11.042], [-4.863, 8.249, -11.052], [3.105, 7.0, -10.947], [-0.283, 10.416, -10.941], [-3.177, 6.572, -10.934], [0.207, 3.173, -10.913], [-4.907, 9.982, -9.16], [-3.404, 12.025, -9.028], [0.001, 5.039, -9.029], [-0.106, 1.637, -9.02], [-0.068, 8.669, -9.006], [-3.233, 8.19, -9.025], [-3.381, 5.053, -8.998], [1.704, 5.074, -7.787], [-1.703, 11.853, -7.808], [-5.071, 8.426, -7.76], [1.632, 8.497, -7.782], [-1.675, 5.051, -7.783], [-1.668, 8.446, -7.726], [1.658, 6.78, -6.596], [-1.718, 10.163, -6.588], [-5.074, 6.751, -6.591], [-1.66, 6.746, -6.571], [-1.697, 3.387, -6.575], [-5.057, 10.138, -6.526], [-6.782, 6.772, -5.402], [-0.015, 3.384, -5.376], [0.002, 6.757, -5.363], [-3.397, 3.392, -5.389], [-3.373, 6.767, -5.391], [-3.369, 10.156, -5.357], [-0.003, 1.688, -4.19], [0.003, 5.073, -4.178], [-0.003, 8.464, -4.189], [-3.387, 5.077, -4.189], [-3.379, 8.456, -4.184], [-3.386, 11.854, -4.186], [-5.077, 5.077, -2.992], [-5.077, 8.461, -2.992], [1.692, 5.077, -2.992], [-1.692, 1.692, -2.992], [-1.692, 5.077, -2.992], [-1.692, 8.461, -2.992], [-5.077, 6.769, -1.795], [-5.077, 10.154, -1.795], [1.692, 6.769, -1.795], [-1.692, 3.384, -1.795], [-1.692, 6.769, -1.795], [-1.692, 10.154, -1.795], [-3.384, 3.384, -0.598], [-3.384, 6.769, -0.598], [-3.384, 10.154, -0.598], [-6.769, 6.769, -0.598], [0.0, 3.384, -0.598], [0.0, 6.769, -0.598], [-3.384, 5.077, 0.598], [-3.384, 8.461, 0.598], [-3.384, 11.846, 0.598], [0.0, 1.692, 0.598], [0.0, 5.077, 0.598], [0.0, 8.461, 0.598], [-1.692, 1.692, 1.795], [-1.692, 5.077, 1.795], [-1.692, 8.461, 1.795], [-5.077, 5.077, 1.795], [-5.077, 8.461, 1.795], [1.692, 5.077, 1.795], [-1.692, 3.384, 2.992], [-1.692, 6.769, 2.992], [-1.692, 10.154, 2.992], [-5.077, 6.769, 2.992], [-5.077, 10.154, 2.992], [1.692, 6.769, 2.992], [-6.77, 6.767, 4.183], [-0.0, 3.386, 4.187], [-0.006, 6.773, 4.188], [-3.385, 3.382, 4.189], [-3.383, 6.767, 4.186], [-3.387, 10.155, 4.186], [-0.008, 1.687, 5.375], [-0.005, 5.084, 5.38], [-0.009, 8.46, 5.395], [-3.382, 5.074, 5.381], [-3.385, 8.462, 5.377], [-3.392, 11.849, 5.383], [-5.081, 8.472, 6.559], [-1.691, 11.832, 6.571], [-1.691, 1.688, 6.581], [1.682, 5.086, 6.579], [-1.694, 5.069, 6.58], [-1.712, 8.473, 6.595], [-5.077, 6.764, 7.73], [1.673, 3.382, 7.74], [-1.685, 6.765, 7.779], [-1.689, 3.369, 7.773], [1.673, 6.779, 7.804], [-1.71, 10.178, 7.799], [-3.452, 10.192, 8.937], [0.022, 3.381, 8.951], [0.002, 10.122, 8.97], [-0.037, 6.775, 9.007], [-3.336, 6.795, 8.984], [3.366, 6.787, 9.017], [-0.014, 5.059, 10.138], [-3.314, 8.544, 10.142], [0.006, 8.483, 10.25], [-0.102, 1.736, 10.251], [-3.548, 11.824, 10.256], [-4.998, 6.696, 10.279], [-3.248, 4.918, 10.3], [-1.742, 11.837, 12.098], [1.685, 8.46, 12.168], [-1.237, 4.632, 12.17], [1.197, 5.56, 12.172], [-4.586, 8.005, 12.178], [-2.193, 8.959, 12.227], [-0.051, 10.144, 12.267], [3.35, 6.779, 12.306], [-2.911, 6.273, 12.337], [-0.536, 7.309, 12.366], [0.505, 2.867, 12.346], [-3.908, 10.698, 12.396], [-3.158, 4.818, 14.19], [0.258, 1.439, 14.196], [-3.66, 12.135, 14.204], [-2.589, 7.631, 14.21], [0.802, 4.259, 14.216], [-0.281, 8.732, 14.219], [-0.847, 5.922, 14.206], [-4.839, 6.5, 14.235], [-1.46, 3.121, 14.21], [-4.224, 9.323, 14.256], [-1.966, 10.422, 14.256], [1.403, 7.066, 14.241], [-1.162, 4.52, 16.208], [0.535, 2.833, 16.222], [-4.54, 7.908, 16.214], [-2.843, 6.209, 16.219], [1.679, 8.47, 16.201], [3.357, 6.778, 16.232], [-1.712, 11.856, 16.211], [-0.016, 10.161, 16.234], [1.115, 5.651, 16.211], [-3.979, 10.72, 16.224], [-2.262, 9.042, 16.225], [-0.593, 7.342, 16.219], [-1.439, 3.114, 18.224], [0.263, 1.422, 18.214], [-4.824, 6.497, 18.218], [-3.126, 4.809, 18.22], [1.375, 7.059, 18.221], [-3.68, 12.142, 18.219], [-2.009, 10.442, 18.22], [-0.296, 8.755, 18.215], [0.817, 4.24, 18.216], [-4.252, 9.32, 18.215], [-2.569, 7.623, 18.221], [-0.871, 5.934, 18.213], [1.677, 8.478, 20.213], [3.348, 6.773, 20.226], [-1.708, 11.862, 20.232], [-0.051, 10.159, 20.219], [1.103, 5.652, 20.201], [-3.987, 10.72, 20.22], [-2.278, 9.036, 20.207], [-0.61, 7.335, 20.226], [0.545, 2.832, 20.205], [-4.531, 7.906, 20.226], [-2.854, 6.209, 20.215], [-1.15, 4.524, 20.213]]}}, {"contact_face": "(110)", "contact_strains_percent": [3.6, -2.3], "area_angstrom2": 68.7, "formula": "As54B49Cr87", "electron_barrier_eV": 0.89, "hole_barrier_eV": 0.87, "interface_energy_J_per_m2": 1.96, "rough_electron_barriers_at_the_semiconductors_upper_and_lower_faces_from_the_field_in_its_middle_eV": [1.04, 0.74], "k_mesh": [4, 4, 1], "largest_force_eV_per_angstrom": 0.076, "relaxation_settled": true, "thickest_mixed_layer_angstrom": 0.5, "contact_atoms": 87, "contact_atoms_over_3.6_angstrom_from_the_semiconductors": 59, "structure_from_the_learned_potential": {"lattice_angstrom": [[6.769, 0.0, 0.0], [0.0, 10.154, 0.0], [2.267, -1.092, 35.438]], "species": ["Cr", "Cr", "Cr", "Cr", "Cr", "Cr", "Cr", "Cr", "Cr", "Cr", "Cr", "Cr", "Cr", "Cr", "Cr", "Cr", "Cr", "Cr", "Cr", "Cr", "Cr", "Cr", "Cr", "Cr", "Cr", "As", "As", "As", "As", "Cr", "As", "As", "B", "B", "B", "B", "B", "B", "As", "As", "As", "As", "As", "As", "B", "B", "B", "B", "B", "B", "As", "As", "As", "As", "As", "As", "B", "B", "B", "B", "B", "B", "As", "As", "As", "As", "As", "As", "B", "B", "B", "B", "B", "B", "As", "As", "As", "As", "As", "As", "B", "B", "B", "B", "B", "B", "As", "As", "As", "As", "As", "As", "B", "B", "B", "B", "B", "B", "As", "As", "As", "As", "As", "As", "B", "B", "B", "B", "B", "B", "As", "As", "As", "As", "As", "As", "B", "B", "B", "B", "B", "B", "As", "As", "As", "As", "As", "As", "Cr", "B", "Cr", "Cr", "Cr", "Cr", "Cr", "Cr", "Cr", "Cr", "Cr", "Cr", "Cr", "Cr", "Cr", "Cr", "Cr", "Cr", "Cr", "Cr", "Cr", "Cr", "Cr", "Cr", "Cr", "Cr", "Cr", "Cr", "Cr", "Cr", "Cr", "Cr", "Cr", "Cr", "Cr", "Cr", "Cr", "Cr", "Cr", "Cr", "Cr", "Cr", "Cr", "Cr", "Cr", "Cr", "Cr", "Cr", "Cr", "Cr", "Cr", "Cr", "Cr", "Cr", "Cr", "Cr", "Cr", "Cr", "Cr", "Cr", "Cr", "Cr"], "cartesian_positions_angstrom": [[5.075, 7.016, -13.177], [5.038, 9.539, -13.154], [5.083, 4.47, -13.122], [2.801, 6.166, -13.13], [0.53, 0.219, -13.119], [0.553, 7.821, -13.131], [2.804, 8.736, -13.129], [0.541, 5.262, -13.096], [2.802, 3.626, -13.065], [2.793, 1.109, -13.057], [0.545, 2.759, -13.054], [5.042, 1.927, -13.039], [3.982, 7.797, -11.243], [1.677, 7.02, -11.245], [3.983, 5.36, -11.225], [6.177, 0.994, -11.212], [1.662, 9.459, -11.193], [6.223, 6.161, -11.17], [6.15, 8.72, -11.167], [1.692, 4.508, -11.164], [1.678, 1.869, -11.137], [3.934, 2.904, -11.098], [3.873, 0.206, -11.034], [6.259, 3.559, -11.011], [5.044, 6.983, -9.173], [3.125, 8.564, -9.173], [6.752, 5.032, -9.073], [3.385, 1.726, -9.065], [6.748, 1.826, -9.063], [5.102, 9.996, -9.05], [3.393, 4.992, -9.009], [0.161, 8.451, -8.987], [1.691, 1.703, -7.848], [1.681, 5.077, -7.838], [5.076, 1.708, -7.81], [5.075, 5.036, -7.805], [1.708, 8.468, -7.709], [5.107, 8.465, -7.685], [1.689, 3.386, -6.621], [1.688, 0.037, -6.599], [1.707, 6.747, -6.601], [5.078, 3.373, -6.577], [5.065, 6.74, -6.54], [5.077, 0.016, -6.5], [3.351, 0.013, -5.37], [3.371, 3.386, -5.403], [3.359, 6.762, -5.372], [0.031, 0.009, -5.366], [0.012, 3.378, -5.402], [0.028, 6.765, -5.388], [3.382, 1.706, -4.185], [3.385, 5.067, -4.186], [3.376, 8.463, -4.185], [0.004, 1.703, -4.182], [0.002, 5.069, -4.194], [0.009, 8.458, -4.187], [5.077, 8.461, -2.992], [5.077, 1.692, -2.992], [5.077, 5.077, -2.992], [1.692, 8.461, -2.992], [1.692, 1.692, -2.992], [1.692, 5.077, -2.992], [5.077, 0.0, -1.795], [5.077, 3.384, -1.795], [5.077, 6.769, -1.795], [1.692, 0.0, -1.795], [1.692, 3.384, -1.795], [1.692, 6.769, -1.795], [0.0, 6.769, -0.598], [0.0, 0.0, -0.598], [0.0, 3.384, -0.598], [3.384, 6.769, -0.598], [3.384, 0.0, -0.598], [3.384, 3.384, -0.598], [0.0, 8.461, 0.598], [0.0, 1.692, 0.598], [0.0, 5.077, 0.598], [3.384, 8.461, 0.598], [3.384, 1.692, 0.598], [3.384, 5.077, 0.598], [1.692, 5.077, 1.795], [1.692, 8.461, 1.795], [1.692, 1.692, 1.795], [5.077, 5.077, 1.795], [5.077, 8.461, 1.795], [5.077, 1.692, 1.795], [1.692, 6.769, 2.992], [1.692, 0.0, 2.992], [1.692, 3.384, 2.992], [5.077, 6.769, 2.992], [5.077, 0.0, 2.992], [5.077, 3.384, 2.992], [3.387, 3.381, 4.189], [3.387, 6.769, 4.187], [3.389, -0.003, 4.185], [-0.004, 3.381, 4.187], [-0.004, 6.769, 4.189], [-0.006, 0.001, 4.185], [3.391, 5.079, 5.377], [3.387, 8.465, 5.386], [3.39, 1.681, 5.383], [-0.007, 5.072, 5.377], [-0.006, 8.471, 5.382], [-0.003, 1.687, 5.387], [1.692, 5.075, 6.549], [1.698, 1.687, 6.568], [1.685, 8.462, 6.567], [5.076, 5.075, 6.588], [5.074, 1.701, 6.599], [5.077, 8.448, 6.599], [1.671, 6.766, 7.729], [1.713, 3.384, 7.729], [1.691, 10.151, 7.772], [5.075, 6.767, 7.794], [5.078, 3.383, 7.794], [5.076, -0.001, 7.801], [3.345, 6.778, 8.901], [0.038, 3.37, 8.9], [0.007, 6.754, 8.977], [3.376, 3.393, 8.979], [3.31, 10.146, 9.044], [0.072, 10.152, 9.046], [3.248, 5.121, 10.143], [0.132, 5.027, 10.143], [0.126, 1.77, 10.169], [3.254, 8.375, 10.172], [0.16, 8.382, 10.276], [3.217, 1.764, 10.277], [5.075, 10.15, 10.462], [5.074, 5.069, 11.071], [1.689, 5.067, 12.166], [1.714, 7.73, 12.221], [1.669, 2.413, 12.222], [3.961, 3.365, 12.362], [6.188, 6.77, 12.364], [3.975, 8.482, 12.406], [6.178, 1.658, 12.406], [6.15, 9.269, 12.407], [4.001, 0.872, 12.409], [1.692, 10.143, 12.434], [6.222, 4.187, 12.447], [3.928, 5.949, 12.448], [0.575, 5.945, 14.249], [2.806, 4.188, 14.251], [0.58, 3.387, 14.289], [2.801, 6.745, 14.29], [2.807, 9.304, 14.299], [0.576, 0.829, 14.3], [0.566, 8.432, 14.336], [2.816, 1.7, 14.338], [5.094, 7.594, 14.344], [5.057, 2.538, 14.344], [5.075, 5.066, 14.342], [5.076, 10.144, 14.377], [1.688, 5.063, 16.317], [6.21, 4.224, 16.319], [3.943, 3.375, 16.328], [1.69, 7.601, 16.31], [6.204, 6.755, 16.326], [3.936, 5.904, 16.32], [1.69, 10.144, 16.334], [6.206, 9.299, 16.336], [3.943, 8.443, 16.338], [1.688, 2.531, 16.311], [6.205, 1.69, 16.34], [3.943, 0.836, 16.337], [0.561, 5.907, 18.313], [5.07, 5.058, 18.32], [2.813, 4.211, 18.32], [0.561, 8.452, 18.323], [5.071, 7.604, 18.32], [2.817, 6.756, 18.316], [0.562, 0.84, 18.326], [5.072, 10.146, 18.332], [2.816, 9.301, 18.322], [0.56, 3.369, 18.323], [5.073, 2.525, 18.326], [2.816, 1.684, 18.328], [6.198, 6.756, 20.295], [3.942, 5.906, 20.31], [1.69, 5.058, 20.299], [6.201, 9.311, 20.321], [3.944, 8.456, 20.321], [1.686, 7.608, 20.293], [6.198, 1.678, 20.334], [3.945, 0.839, 20.339], [1.689, 10.15, 20.326], [6.2, 4.208, 20.312], [3.939, 3.362, 20.33], [1.683, 2.513, 20.334]]}, "structure_relaxed_in_r2scan": {"lattice_angstrom": [[6.769, 0.0, 0.0], [0.0, 10.154, 0.0], [2.267, -1.111, 35.49]], "species": ["Cr", "Cr", "Cr", "Cr", "Cr", "Cr", "Cr", "Cr", "Cr", "Cr", "Cr", "Cr", "Cr", "Cr", "Cr", "Cr", "Cr", "Cr", "Cr", "Cr", "Cr", "Cr", "Cr", "Cr", "Cr", "As", "As", "As", "As", "Cr", "As", "As", "B", "B", "B", "B", "B", "B", "As", "As", "As", "As", "As", "As", "B", "B", "B", "B", "B", "B", "As", "As", "As", "As", "As", "As", "B", "B", "B", "B", "B", "B", "As", "As", "As", "As", "As", "As", "B", "B", "B", "B", "B", "B", "As", "As", "As", "As", "As", "As", "B", "B", "B", "B", "B", "B", "As", "As", "As", "As", "As", "As", "B", "B", "B", "B", "B", "B", "As", "As", "As", "As", "As", "As", "B", "B", "B", "B", "B", "B", "As", "As", "As", "As", "As", "As", "B", "B", "B", "B", "B", "B", "As", "As", "As", "As", "As", "As", "Cr", "B", "Cr", "Cr", "Cr", "Cr", "Cr", "Cr", "Cr", "Cr", "Cr", "Cr", "Cr", "Cr", "Cr", "Cr", "Cr", "Cr", "Cr", "Cr", "Cr", "Cr", "Cr", "Cr", "Cr", "Cr", "Cr", "Cr", "Cr", "Cr", "Cr", "Cr", "Cr", "Cr", "Cr", "Cr", "Cr", "Cr", "Cr", "Cr", "Cr", "Cr", "Cr", "Cr", "Cr", "Cr", "Cr", "Cr", "Cr", "Cr", "Cr", "Cr", "Cr", "Cr", "Cr", "Cr", "Cr", "Cr", "Cr", "Cr", "Cr", "Cr"], "cartesian_positions_angstrom": [[5.075, 7.035, -13.211], [5.049, 9.564, -13.2], [5.086, 4.49, -13.157], [2.81, 6.201, -13.168], [0.535, 0.236, -13.183], [0.562, 7.826, -13.165], [2.801, 8.763, -13.174], [0.56, 5.296, -13.162], [2.813, 3.655, -13.15], [2.784, 1.122, -13.155], [0.542, 2.777, -13.14], [5.047, 1.949, -13.112], [3.995, 7.858, -11.275], [1.689, 7.018, -11.283], [3.931, 5.377, -11.265], [6.21, 1.044, -11.265], [1.666, 9.506, -11.242], [6.196, 6.152, -11.187], [6.173, 8.733, -11.207], [1.69, 4.494, -11.283], [1.671, 1.918, -11.284], [3.906, 2.843, -11.161], [3.898, 0.28, -11.083], [6.25, 3.601, -11.07], [5.043, 7.038, -9.203], [3.077, 8.57, -9.217], [6.742, 5.033, -9.082], [3.402, 1.716, -9.061], [6.709, 1.806, -9.078], [5.047, 9.891, -9.082], [3.413, 5.025, -9.019], [0.178, 8.464, -9.019], [1.676, 1.69, -7.871], [1.683, 5.085, -7.852], [5.069, 1.708, -7.8], [5.082, 5.039, -7.794], [1.706, 8.464, -7.72], [5.145, 8.454, -7.64], [1.689, 3.383, -6.638], [1.683, 0.028, -6.605], [1.708, 6.749, -6.599], [5.082, 3.375, -6.574], [5.072, 6.736, -6.541], [5.073, 0.017, -6.519], [3.354, 0.011, -5.378], [3.372, 3.385, -5.405], [3.366, 6.758, -5.372], [0.023, 0.008, -5.37], [0.015, 3.375, -5.399], [0.027, 6.762, -5.383], [3.379, 1.702, -4.19], [3.381, 5.067, -4.188], [3.376, 8.462, -4.19], [0.006, 1.698, -4.185], [0.005, 5.068, -4.193], [0.006, 8.459, -4.19], [5.077, 8.461, -2.992], [5.077, 1.692, -2.992], [5.077, 5.077, -2.992], [1.692, 8.461, -2.992], [1.692, 1.692, -2.992], [1.692, 5.077, -2.992], [5.077, 0.0, -1.795], [5.077, 3.384, -1.795], [5.077, 6.769, -1.795], [1.692, 0.0, -1.795], [1.692, 3.384, -1.795], [1.692, 6.769, -1.795], [0.0, 6.769, -0.598], [0.0, 0.0, -0.598], [0.0, 3.384, -0.598], [3.384, 6.769, -0.598], [3.384, 0.0, -0.598], [3.384, 3.384, -0.598], [0.0, 8.461, 0.598], [0.0, 1.692, 0.598], [0.0, 5.077, 0.598], [3.384, 8.461, 0.598], [3.384, 1.692, 0.598], [3.384, 5.077, 0.598], [1.692, 5.077, 1.795], [1.692, 8.461, 1.795], [1.692, 1.692, 1.795], [5.077, 5.077, 1.795], [5.077, 8.461, 1.795], [5.077, 1.692, 1.795], [1.692, 6.769, 2.992], [1.692, 0.0, 2.992], [1.692, 3.384, 2.992], [5.077, 6.769, 2.992], [5.077, 0.0, 2.992], [5.077, 3.384, 2.992], [3.388, 3.383, 4.189], [3.389, 6.77, 4.187], [3.389, -0.004, 4.187], [-0.004, 3.382, 4.188], [-0.004, 6.77, 4.189], [-0.005, 0.003, 4.187], [3.39, 5.08, 5.379], [3.39, 8.462, 5.391], [3.391, 1.682, 5.383], [-0.006, 5.072, 5.379], [-0.007, 8.47, 5.384], [-0.006, 1.69, 5.391], [1.692, 5.075, 6.556], [1.699, 1.688, 6.564], [1.685, 8.463, 6.564], [5.077, 5.076, 6.583], [5.07, 1.699, 6.607], [5.083, 8.452, 6.607], [1.678, 6.771, 7.742], [1.706, 3.379, 7.742], [1.692, 10.152, 7.763], [5.084, 6.762, 7.797], [5.069, 3.389, 7.797], [5.076, -0.002, 7.82], [3.361, 6.778, 8.912], [0.023, 3.371, 8.911], [0.013, 6.755, 8.999], [3.371, 3.395, 8.998], [3.309, 10.15, 9.027], [0.075, 10.154, 9.025], [3.256, 5.132, 10.156], [0.126, 5.017, 10.157], [0.128, 1.763, 10.183], [3.254, 8.386, 10.184], [0.171, 8.404, 10.287], [3.212, 1.747, 10.288], [5.076, 10.149, 10.561], [5.075, 5.07, 11.08], [1.69, 5.067, 12.186], [1.716, 7.702, 12.261], [1.666, 2.432, 12.258], [3.972, 3.365, 12.408], [6.179, 6.77, 12.407], [3.948, 8.491, 12.438], [6.2, 1.646, 12.436], [6.169, 9.268, 12.438], [3.977, 0.868, 12.439], [1.688, 10.145, 12.484], [6.231, 4.184, 12.477], [3.921, 5.946, 12.479], [0.575, 5.936, 14.296], [2.804, 4.198, 14.3], [0.583, 3.394, 14.352], [2.794, 6.74, 14.355], [2.822, 9.308, 14.345], [0.557, 0.829, 14.343], [0.575, 8.431, 14.384], [2.804, 1.702, 14.384], [5.098, 7.596, 14.358], [5.05, 2.541, 14.358], [5.075, 5.069, 14.369], [5.074, 10.146, 14.418], [1.69, 5.063, 16.359], [6.211, 4.225, 16.339], [3.942, 3.382, 16.348], [1.694, 7.61, 16.332], [6.207, 6.75, 16.352], [3.939, 5.909, 16.338], [1.689, 10.143, 16.378], [6.205, 9.299, 16.353], [3.947, 8.444, 16.362], [1.687, 2.521, 16.334], [6.203, 1.693, 16.365], [3.942, 0.839, 16.357], [0.564, 5.918, 18.328], [5.072, 5.06, 18.334], [2.813, 4.217, 18.332], [0.558, 8.447, 18.349], [5.072, 7.607, 18.33], [2.817, 6.758, 18.342], [0.562, 0.841, 18.335], [5.074, 10.143, 18.349], [2.816, 9.301, 18.334], [0.563, 3.376, 18.349], [5.077, 2.526, 18.336], [2.818, 1.694, 18.345], [6.201, 6.75, 20.316], [3.945, 5.914, 20.324], [1.692, 5.064, 20.315], [6.209, 9.306, 20.322], [3.943, 8.443, 20.337], [1.688, 7.608, 20.313], [6.209, 1.686, 20.335], [3.951, 0.838, 20.343], [1.696, 10.151, 20.334], [6.205, 4.214, 20.322], [3.948, 3.374, 20.343], [1.685, 2.518, 20.335]]}}], "notes_on_the_results": {"notes": ["in cells 1 and 2 the two interfaces together are rich in the semiconductor's anions, as the search could choose among a face's endings and add atoms; a real contact with fewer to draw on could have another barrier", "the search could add or remove atoms at the chemical potentials given, as if from a reservoir, and the interface energy includes what that gained; had the two crystals been their only source, with pure elements left over, the same cells would give 1.98 J/m², or less if those elements reacted in turn"]}, "run_times": ["structure search with the learned potential PET-MAD, 5 runs (132 to 190 atoms): 525 to 774 s each on 16 vCPUs (AMD EPYC, Intel Xeon).", "r²SCAN relaxation in our DFT code, 2 runs (188 to 190 atoms): 341 to 342 s each on 16 vCPUs (AMD EPYC).", "r²SCAN single point in our DFT code (188 atoms): 1,598 s on 60 vCPUs (AMD EPYC).", "r²SCAN single point in our DFT code (190 atoms): 372 s on 60 vCPUs (AMD EPYC)."]}